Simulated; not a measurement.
{"material": "Al(001) on MoSi-ended Mo₃Si(001) (A15 structure)", "family": "metal films on ceramics with which they would react", "design": {"metal": "Al(001)", "substrate": "Mo3Si(001):MoSi"}, "interface": "Al(001) on MoSi-ended Mo₃Si(001) (A15 structure)", "metal_structure": "fcc", "model": "A clean film on a clean face, at 0 K. It is strained to a common cell with at least six of its atoms to a layer, and never to a smaller one or a multiple of that, even where the two lattices match, so it usually meets the face at many different sites. The work of adhesion is the work to part them, or twice the metal's surface energy if that is less. The contact angle follows from it by the Young–Dupré equation.", "method": "r²SCAN+rVV10 with PAW at 450 eV, in the DFT code. The learned potential PET-MAD searched for the face's reconstruction and the film's placing, and DFT relaxed the lowest that it found, with the ceramic's lower half held and the film's outer layers rigid. There is no dipole correction. Each material's crystal and surface energy, and an insulator's band edges, were calculated once beforehand, and aren't among this design's timed runs.", "check_against_measurements": {"summary": "This method failed its check. On 45 pairs that would react, changes in the work of adhesion were 1.3 J/m² from those of liquid drops, mostly read at second hand, where 0.45 was allowed and predicting none gives 0.94. Under half of the large changes had the right sign. The drops' works were divided by 0.78, for temperature. A real drop lies on the products of its reaction, while this film lies on the unreacted crystal. The angle was not scored, and the height and any barrier are unchecked.", "properties": {}}, "known_limit": "The work to part is the strained film's, while the metal's surface energy is the unstrained one. The contact angle, the cap on the work of adhesion and any interface energy therefore mix the two, and may be biased where the strain changes the film's area by over 5%, as it does in this cell. The size of that bias wasn't calculated.", "warnings": ["This face's ending names its highest atoms, or an ionic crystal's highest cation, which needn't make up its whole outer plane."], "work_of_adhesion_J_per_m2": 2.39, "work_to_part_J_per_m2": 2.8, "work_to_part_before_sides_relax_J_per_m2": 3.19, "work_to_part_by_PET_MAD_J_per_m2": 2.65, "given_back_as_sides_relax_J_per_m2": {"film": 0.2, "ceramic": 0.19}, "contact_angle_degrees": 0, "metal_surface_energy_J_per_m2": 1.2, "ceramic_surface_energy_mean_of_both_faces_J_per_m2": 3.13, "first_layer_above_highest_ceramic_atom_angstrom": 2.07, "first_layer_to_nearest_ceramic_atom": {"Al–Mo": {"least_angstrom": 2.53, "mean_angstrom": 2.68, "film_atoms": 13, "film_atoms_near_the_least": 13, "near_means_within_angstrom": 0.35}, "Al–Si": {"least_angstrom": 2.49, "mean_angstrom": 2.95, "film_atoms": 13, "film_atoms_near_the_least": 8, "near_means_within_angstrom": 0.35}}, "in_the_top_angstrom_of_a_cell_of_the_bare_face": "1 Si and 2 Mo", "area_angstrom2": 95.0, "film_principal_strains": [-0.0416, -0.0416], "angle_as_laid_between_film_shortest_in_plane_bond_and_face_shortest_repeat_degrees": 33.7, "k_mesh": [3, 3, 1], "crystals": ["Mo₃Si is indexed in Pm-3n, with a = 4.874 Å, as DFT relaxed it. It started from the Crystallography Open Database's entry 1539541, which PET-MAD relaxed first."], "structure_relaxed_by_PET_MAD": {"cell_angstrom": [[9.748, 0.0, 0.0], [0.0, 9.748, 0.0], [0.0, 0.0, 27.855]], "elements": ["Mo", "Mo", "Mo", "Mo", "Mo", "Mo", "Mo", "Mo", "Si", "Si", "Si", "Si", "Mo", "Mo", "Mo", "Mo", "Mo", "Mo", "Mo", "Mo", "Mo", "Mo", "Mo", "Mo", "Si", "Si", "Si", "Si", "Mo", "Mo", "Mo", "Mo", "Mo", "Mo", "Mo", "Mo", "Mo", "Mo", "Mo", "Mo", "Si", "Si", "Si", "Si", "Mo", "Mo", "Mo", "Mo", "Mo", "Mo", "Mo", "Mo", "Mo", "Mo", "Mo", "Mo", "Si", "Si", "Si", "Si", "Mo", "Mo", "Mo", "Mo", "Al", "Al", "Al", "Al", "Al", "Al", "Al", "Al", "Al", "Al", "Al", "Al", "Al", "Al", "Al", "Al", "Al", "Al", "Al", "Al", "Al", "Al", "Al", "Al", "Al", "Al", "Al", "Al", "Al", "Al", "Al", "Al", "Al", "Al", "Al", "Al", "Al", "Al", "Al", "Al", "Al", "Al", "Al", "Al", "Al", "Al", "Al", "Al", "Al", "Al", "Al", "Al"], "positions_angstrom": [[1.198, -0.039, 13.862], [1.25, 4.814, 13.826], [6.075, 0.061, 13.777], [6.143, 4.887, 13.802], [3.625, 9.73, 13.804], [3.667, 4.796, 13.866], [8.5, 9.838, 13.76], [8.539, 4.875, 13.816], [2.451, 7.268, 13.781], [2.416, 2.386, 13.797], [7.307, 7.382, 13.765], [7.301, 2.462, 13.763], [9.753, 7.308, 12.843], [9.746, 2.45, 12.779], [4.876, 7.302, 12.844], [4.872, 2.436, 12.759], [2.444, 6.07, 11.455], [2.431, 1.2, 11.44], [7.317, 6.099, 11.444], [7.308, 1.232, 11.406], [2.43, 8.519, 11.44], [2.44, 3.641, 11.437], [7.313, 8.544, 11.421], [7.313, 3.665, 11.43], [9.757, -0.006, 11.436], [9.755, 4.882, 11.445], [4.866, -0.01, 11.431], [4.873, 4.882, 11.453], [0.005, 7.309, 10.342], [0.004, 2.438, 10.306], [4.873, 7.306, 10.341], [4.871, 2.438, 10.302], [1.218, 0.0, 9.016], [1.218, 4.874, 9.016], [6.093, 0.0, 9.016], [6.093, 4.874, 9.016], [3.656, 0.0, 9.016], [3.656, 4.874, 9.016], [8.53, 0.0, 9.016], [8.53, 4.874, 9.016], [2.437, 7.311, 9.016], [2.437, 2.437, 9.016], [7.311, 7.311, 9.016], [7.311, 2.437, 9.016], [9.748, 7.311, 7.788], [9.748, 2.437, 7.788], [4.874, 7.311, 7.788], [4.874, 2.437, 7.788], [2.437, 6.087, 6.641], [2.437, 1.213, 6.641], [7.311, 6.087, 6.641], [7.311, 1.213, 6.641], [2.437, 8.535, 6.641], [2.437, 3.661, 6.641], [7.311, 8.535, 6.641], [7.311, 3.661, 6.641], [9.748, 9.748, 6.46], [9.748, 4.874, 6.46], [4.874, 9.748, 6.46], [4.874, 4.874, 6.46], [0.002, 7.31, 5.5], [0.002, 2.436, 5.5], [4.876, 7.31, 5.5], [4.876, 2.436, 5.5], [14.903, 4.449, 16.214], [9.754, 5.568, 16.131], [7.081, 6.277, 16.046], [13.18, 6.378, 16.067], [11.13, 7.986, 16.077], [8.603, 8.448, 15.926], [7.14, 10.655, 16.082], [14.755, 8.688, 16.025], [12.266, 10.404, 16.184], [9.819, 11.662, 15.53], [7.759, 3.624, 16.133], [14.498, 11.666, 15.439], [12.047, 3.819, 16.176], [6.066, 2.8, 18.126], [9.892, 3.646, 18.128], [7.584, 5.092, 18.386], [13.597, 4.388, 18.418], [11.419, 5.894, 18.243], [9.152, 7.316, 18.261], [6.925, 8.849, 18.186], [15.073, 6.657, 18.125], [12.859, 8.188, 18.194], [10.573, 9.634, 18.233], [8.419, 11.183, 18.307], [14.374, 10.366, 18.214], [12.106, 11.896, 18.343], [15.487, 4.753, 20.36], [9.488, 5.503, 20.36], [7.239, 7.003, 20.36], [13.238, 6.253, 20.36], [10.988, 7.752, 20.36], [8.738, 9.252, 20.36], [6.489, 10.752, 20.36], [14.737, 8.502, 20.36], [12.488, 10.002, 20.36], [10.238, 11.502, 20.36], [7.989, 3.253, 20.36], [13.988, 12.252, 20.36], [11.738, 4.003, 20.36], [6.114, 2.878, 22.355], [9.863, 3.628, 22.355], [7.614, 5.128, 22.355], [13.613, 4.378, 22.355], [11.363, 5.878, 22.355], [9.113, 7.378, 22.355], [6.864, 8.877, 22.355], [15.112, 6.628, 22.355], [12.863, 8.127, 22.355], [10.613, 9.627, 22.355], [8.364, 11.127, 22.355], [14.362, 10.377, 22.355], [12.113, 11.877, 22.355]]}, "structure_relaxed_by_DFT": {"cell_angstrom": [[9.748, 0.0, 0.0], [0.0, 9.748, 0.0], [0.0, 0.0, 27.855]], "elements": ["Mo", "Mo", "Mo", "Mo", "Mo", "Mo", "Mo", "Mo", "Si", "Si", "Si", "Si", "Mo", "Mo", "Mo", "Mo", "Mo", "Mo", "Mo", "Mo", "Mo", "Mo", "Mo", "Mo", "Si", "Si", "Si", "Si", "Mo", "Mo", "Mo", "Mo", "Mo", "Mo", "Mo", "Mo", "Mo", "Mo", "Mo", "Mo", "Si", "Si", "Si", "Si", "Mo", "Mo", "Mo", "Mo", "Mo", "Mo", "Mo", "Mo", "Mo", "Mo", "Mo", "Mo", "Si", "Si", "Si", "Si", "Mo", "Mo", "Mo", "Mo", "Al", "Al", "Al", "Al", "Al", "Al", "Al", "Al", "Al", "Al", "Al", "Al", "Al", "Al", "Al", "Al", "Al", "Al", "Al", "Al", "Al", "Al", "Al", "Al", "Al", "Al", "Al", "Al", "Al", "Al", "Al", "Al", "Al", "Al", "Al", "Al", "Al", "Al", "Al", "Al", "Al", "Al", "Al", "Al", "Al", "Al", "Al", "Al", "Al", "Al", "Al", "Al"], "positions_angstrom": [[1.17, -0.056, 13.883], [1.248, 4.82, 13.815], [6.047, 0.084, 13.77], [6.156, 4.888, 13.794], [3.619, 9.753, 13.778], [3.708, 4.741, 13.874], [8.479, 9.88, 13.72], [8.577, 4.901, 13.784], [2.47, 7.263, 13.76], [2.401, 2.374, 13.786], [7.33, 7.411, 13.742], [7.292, 2.484, 13.744], [9.765, 7.321, 12.833], [9.745, 2.469, 12.797], [4.883, 7.309, 12.85], [4.867, 2.446, 12.724], [2.45, 6.071, 11.447], [2.426, 1.202, 11.43], [7.318, 6.107, 11.427], [7.305, 1.241, 11.389], [2.44, 8.52, 11.429], [2.443, 3.643, 11.426], [7.313, 8.555, 11.411], [7.315, 3.679, 11.409], [9.764, 0.002, 11.42], [9.762, 4.886, 11.415], [4.87, -0.01, 11.405], [4.874, 4.891, 11.43], [0.008, 7.315, 10.351], [0.003, 2.44, 10.325], [4.874, 7.31, 10.354], [4.867, 2.438, 10.298], [1.218, 0.0, 9.016], [1.218, 4.874, 9.016], [6.093, 0.0, 9.016], [6.093, 4.874, 9.016], [3.656, 0.0, 9.016], [3.656, 4.874, 9.016], [8.53, 0.0, 9.016], [8.53, 4.874, 9.016], [2.437, 7.311, 9.016], [2.437, 2.437, 9.016], [7.311, 7.311, 9.016], [7.311, 2.437, 9.016], [9.748, 7.311, 7.788], [9.748, 2.437, 7.788], [4.874, 7.311, 7.788], [4.874, 2.437, 7.788], [2.437, 6.087, 6.641], [2.437, 1.213, 6.641], [7.311, 6.087, 6.641], [7.311, 1.213, 6.641], [2.437, 8.535, 6.641], [2.437, 3.661, 6.641], [7.311, 8.535, 6.641], [7.311, 3.661, 6.641], [9.748, 9.748, 6.46], [9.748, 4.874, 6.46], [4.874, 9.748, 6.46], [4.874, 4.874, 6.46], [0.002, 7.31, 5.5], [0.002, 2.436, 5.5], [4.876, 7.31, 5.5], [4.876, 2.436, 5.5], [14.957, 4.517, 16.193], [9.733, 5.55, 16.105], [7.107, 6.363, 15.985], [13.118, 6.324, 16.016], [11.096, 7.929, 15.984], [8.612, 8.599, 15.901], [7.005, 10.727, 16.037], [14.746, 8.658, 15.974], [12.298, 10.333, 16.135], [9.817, 11.508, 15.632], [7.782, 3.618, 16.03], [14.388, 11.814, 15.358], [12.041, 3.77, 16.1], [6.086, 2.823, 18.043], [9.886, 3.613, 18.063], [7.618, 5.092, 18.261], [13.571, 4.382, 18.305], [11.381, 5.873, 18.172], [9.138, 7.333, 18.123], [6.878, 8.855, 18.105], [15.072, 6.635, 18.047], [12.854, 8.188, 18.094], [10.562, 9.632, 18.109], [8.42, 11.141, 18.17], [14.374, 10.38, 18.113], [12.102, 11.88, 18.221], [15.486, 4.749, 20.221], [9.487, 5.499, 20.221], [7.238, 6.998, 20.221], [13.236, 6.248, 20.221], [10.987, 7.748, 20.221], [8.737, 9.248, 20.221], [6.488, 10.748, 20.221], [14.736, 8.498, 20.221], [12.486, 9.998, 20.221], [10.237, 11.498, 20.221], [7.987, 3.249, 20.221], [13.986, 12.247, 20.221], [11.737, 3.999, 20.221], [6.113, 2.874, 22.216], [9.862, 3.624, 22.216], [7.612, 5.124, 22.216], [13.611, 4.374, 22.216], [11.362, 5.874, 22.216], [9.112, 7.373, 22.216], [6.862, 8.873, 22.216], [15.111, 6.623, 22.216], [12.861, 8.123, 22.216], [10.612, 9.623, 22.216], [8.362, 11.123, 22.216], [14.361, 10.373, 22.216], [12.112, 11.872, 22.216]]}, "work_of_adhesion_is_capped": "The calculated work to part is larger than the metal's own work of cohesion, so the work of adhesion is the latter. The work to part is the interface's, and a margin of under about 0.1 J/m² doesn't settle which would break first.", "notes_on_the_results": {"warnings": ["By PET-MAD's energies of known phases, these two would react, by 0.26 eV an atom. This is their contact before any new phase has grown."]}, "run_times": ["search of a film's placings with PET-MAD (116 atoms): 117 s on 16 vCPUs (AMD EPYC).", "r²SCAN+rVV10 relaxation of a slab, 5 runs (52 to 116 atoms): 34 to 488 s each on 16 vCPUs (Intel Xeon)."]}